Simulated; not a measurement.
{"formula": "FeGeAsO", "space_group": "P4/nmm", "property": "magnetic moments under pressure", "method": {"name": "r²SCAN+rVV10, from cells of slightly less and more volume with the shape and atoms relaxed, at 0 K", "program": "dft", "known_error": "In our tests of r²SCAN on three strongly magnetic metals, the net moment's fall with pressure was within 12% of the measured one in two of them, but three times too small in YFe₂, and in 29 crystals whose d ln m/d ln V was 1 or more, another meta-GGA found no magnetic order in half, and typically differed by a factor of two in the rest."}, "notes": ["The remaining notes are on the crystal's structure and ground state.", "r²SCAN+rVV10 can give a metal moments that are too large, or that the real one lacks, and can choose the wrong order."], "caution": "Some of these results are doubtful; see the notes after them.", "structure": {"origin_choice": 2, "cell": {"a": 4.118, "c": 8.888}, "sites": [["Fe", "2c", 0.25, 0.25, 0.4969], ["Ge", "2a", 0.75, 0.25, 0], ["As", "2c", 0.25, 0.25, 0.8326], ["O", "2b", 0.75, 0.25, 0.5]], "relaxed_in": "r²SCAN+rVV10", "starting_structure": "a calculated one from the Open Quantum Materials Database"}, "values": {"log_moment_slope_with_log_volume": 0.05, "hydrostatic_bulk_modulus_GPa": 30.0}, "ground_state": {"method": "r²SCAN+rVV10", "program": "dft", "energy_above_hull_meV_per_atom": 460, "magnetic_order": "antiferromagnetic"}, "notes_on_the_results": {"notes": ["With 2% less and more volume (steps of 0.02 in ln V), and the shape and atoms relaxed, in the same magnetic order, the pressure changes by +0.65 and −0.55 GPa, which is a bulk modulus of 30.0 GPa. Each 1% of volume changes a by 0.10% and c by 0.79%.", "The integral of the spin density's size, which is 0.95 μB per atom, changes by −0.11% when squeezed and by +0.10% when stretched, so d ln m/d ln V is 0.05.", "In this method a strain lowers the structure's energy, so it is mechanically unstable, and these results are for it with its symmetry kept.", "The remaining notes are on the crystal's structure and ground state.", "In its magnetic order, a distortion strains the crystal by up to 0.4%, which is averaged out in the structure that is given."]}, "run_times": {"this_property": ["r²SCAN+rVV10 relaxation in a fixed cell, 6 runs (16 atoms, 288 k-points, spin-polarised): from 31 s (1 step) to 1.9 min (4 steps) on 16 vCPUs (AMD EPYC), summing to 6.2 min."]}}